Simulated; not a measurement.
{"formula": "K2SO4", "space_group": "Pnma", "property": "the elastic constants, and the bulk, shear and Young's moduli", "method": {"name": "small strains, starting from the crystal as relaxed in revTPSS", "program": "VASP 6.6.1", "run_in": "revTPSS", "as_run": ["VASP strained the relaxed crystal, in revTPSS."], "in_general": "The cell is strained slightly along each independent direction, its atoms are relaxed, and the elastic constants are read from the stresses, in the ground state's own method and magnetic order. The moduli are Hill's means for a dense polycrystal at 0 K. They say how a perfect crystal gives at first, and nothing of when it yields or breaks. Our DFT code, VASP or ABINIT gives the forces and stresses, and our own scripts fit the constants to them. Outside our DFT code they also relax the atoms, and they correct VASP's stress for its cutoff."}, "notes": ["VASP strained the relaxed crystal, in revTPSS."], "values": {"bulk_modulus_in_GPa": 26, "shear_modulus_in_GPa": 14, "Young's_modulus_in_GPa": 35}, "structure": {"cell": {"a": 7.556, "b": 5.818, "c": 10.19}, "sites": [["K", "4c", 0.0083, 0.25, 0.2003], ["K", "4c", 0.329, 0.25, 0.9133], ["S", "4c", 0.2687, 0.25, 0.5803], ["O", "4c", 0.2002, 0.25, 0.4422], ["O", "4c", 0.4653, 0.25, 0.5811], ["O", "8d", 0.201, 0.04, 0.6488]], "relaxed_in": "revTPSS", "starting_structure": "a measured one from the Crystallography Open Database"}, "notes_on_the_results": {"notes": ["Elastic constants in GPa (atoms relaxed under strains of about 1%, x along a and y in the plane of a and b): C₁₁ = 45.9, C₁₂ = 17.8, C₁₃ = 16.4, C₂₂ = 44.6, C₂₃ = 15.6, C₃₃ = 43.4, C₄₄ = 8.6, C₅₅ = 16.2, C₆₆ = 16.8.", "A polycrystal, by Hill's mean: bulk modulus 25.9 GPa, shear modulus 13.5 GPa, Young's modulus 34.5 GPa, Poisson's ratio 0.28."]}, "run_times": {"this_calculation": ["The learned potential PET-OMat, finite-difference Hessian to precondition DFT's relaxation, 7 runs (28 atoms): 11 to 15 s each on 4 vCPUs (AMD EPYC), summing to 97 s.", "VASP, revTPSS relaxation in a fixed cell for the elastic constants, 7 runs (28 atoms, 54 k-points): from 4.8 min (2 steps) to 36 min (5 steps) on 16 vCPUs, summing to 1.9 h.", "Together these used 31 vCPU-hours."]}}